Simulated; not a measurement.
{"formula": "Fr2MoOCl5", "space_group": "I4mm", "property": "magnetic ground state among collinear orders", "method": {"name": "r²SCAN+U+rVV10 (U = 2.7 eV on Mo)", "program": "dft", "known_error": "On oxides and halides with a U in our tests, it told rightly whether a magnet has a net moment or is an antiferromagnet in 158 of 184, missed measured ordered moments by 0.3 μB on average, and gave an order to 10 of 11 that really have none."}, "notes": ["The moments are spins alone, and a site's is that within a sphere whose radius is about 0.4 of its atom's shortest bond. That holds only a third to three quarters of a 4d or 5d ion's spin.", "The values with spin–orbit coupling rest on a further run, with no atom moved and the spins started along c. All the others leave it out.", "Nearly all the compounds of Fr from which the hull is built are copies of like elements' compounds, so a missing competing phase is likelier than usual.", "A U can give moments to a compound with one d electron that really has none, as it does the metal SrVO₃, and VO₂, whose ions really pair."], "caution": "Some of these results are doubtful; see the notes after them.", "structure": {"cell": {"a": 7.203, "c": 10.42}, "sites": [["Fr", "4b", 0, 0.5, 0], ["Mo", "2a", 0, 0, 0.2306], ["O", "2a", 0, 0, 0.0693], ["Cl", "2a", 0, 0, 0.4767], ["Cl", "8c", 0.2361, 0.2361, 0.2508]], "relaxed_in": "r²SCAN+U+rVV10 (U = 2.7 eV on Mo)", "starting_structure": "a guess, made by putting other elements into another crystal's structure, with its cell estimated from like compounds, by learned potentials and a fit to DFT's volumes"}, "values": {"magnetic_order": "antiferromagnetic", "kind_of_order_is_decided_in_this_method": true, "net_moment_μB_per_formula_unit": 0.0, "site_moments_μB": {"Mo": [0.42, -0.42], "O": [0.1, -0.1]}, "with_spin_orbit": {"sizes_of_spin_moments_μB": {"Mo": 0.42}}, "without_it_on_the_same_k_points": {"sizes_of_spin_moments_μB": {"Mo": 0.42}}, "list_of_orders": [{"order": "the ground state's order (spins opposed in all of the Mo–Mo pairs at 7.20 Å and half at 7.29 Å)", "energy_meV_per_magnetic_atom": -1.7}, {"order": "spins opposed in half of the Mo–Mo pairs at 7.20 Å and half at 7.29 Å", "energy_meV_per_magnetic_atom": -0.9}, {"order": "spins opposed in none of the Mo–Mo pairs at 7.20 Å and all at 7.29 Å", "energy_meV_per_magnetic_atom": -0.1}, {"order": "parallel spins", "energy_meV_per_magnetic_atom": 0}]}, "ground_state": {"method": "r²SCAN+U+rVV10", "program": "dft", "energy_above_hull_meV_per_atom": 0}, "notes_on_the_results": {"notes": ["By their coarse meshes of k-points, the list's energies can be several meV off.", "Spins are opposed in all of the Mo–Mo pairs at 7.20 Å and in half at 7.29 Å. The spins form alternating (110) layers, 5.1 Å apart. With its spins parallel, the net moment is 1.00 μB per formula unit, which counts the spin outside the spheres too. The spins lie 7.2 Å or more apart and hardly couple, so they would be paramagnetic at all but the lowest temperatures.", "This is the lowest state found from five collinear starts. The list's distances and energies, per Mo, are from rougher runs with fewer k-points, on the structure relaxed from parallel spins. With the full k-points, and relaxed only where that promised a gain, this state lies 1.7 meV per Mo below parallel spins. Relaxing this order promised next to no gain, so its structure is the one to which the parallel start relaxed. The list leaves out the state without moments, which lies at +761.", "The electrons with a U may settle in several states, and this is the lowest that a search found in this cell.", "The gap in r²SCAN+U+rVV10 may be too narrow, but a U on Mo or W can also open a gap in a crystal that is really a metal."]}}